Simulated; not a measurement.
{"material": "amorphous SiO₂/largely crystalline HfO₂ with an oxide layer of 50% P and 50% Yb, at 3.6×10¹⁴ cations/cm²", "family": "thinner and thicker dipole layers between amorphous silica and largely crystalline hafnia", "design": {"dopant": "P", "codopant": "Yb", "share": 50, "cations": 4}, "added_cations_1e14_per_cm2": {"P": 1.81, "Yb": 1.81}, "method": "Learned potentials made this structure. NEP89 quenched the two films, and PET-MAD relaxed them, and then, with every mass set to 25 u, melted the middle of the stack at 5000 K, held it at 3200 K for 4.5 ps, cooled it to 1400 K in 9 ps and then to 100 K, and relaxed it. r²SCAN in VASP at 420 eV (PAW, Γ point, dipole correction) then relaxed it for up to 12 steps, towards 0.12 eV/Å. Atoms tagged 0 stayed where the potentials put them, and those tagged 2 moved as one body. A threshold shift is the vacuum step of a blank, which is the same stack with a layer of HfO₂, less this stack's. The learned potential is poor for open 4f shells, so it melted Lu in place of Yb, and only the DFT relaxation tells the two apart. There Yb is trivalent, with its 4f electrons held in the core, so their levels are left out of the gap. In trials with P alone, at eight cations a cell, no chain of bonds joined the silica to the hafnia in 3 of 16 cells. The shift of such a cell is that of two separate faces with the oxide between them, and not of a bonded gate stack. Our DFT code has no PAW file of Eu, Gd or Yb with 4f in the core, so VASP calculated these cells. The undoped ones are our DFT code's. The blank's layer has as many cations as this one. What HSE06 adds to the blank is taken from a blank with eight. No cell was tested for whether bonds still join the silica to the hafnia.", "check_against_measurements": "At this dose the method failed its check. With La, Al and Y, mean shifts from the blank were 0.165 V off, where predicting no shift gives 0.166, though the three came out in the measured order. From the stack with no layer, which wasn't the check's zero, they were 0.05 V off. The measured values were interpolated or scaled from other doses, and the other elements and quantities are unchecked at this one. No measured shift was compared for P. No measured shift was compared for Yb.", "limits": "There is no silicon channel, gate metal or fixed charge, and the layer was put at the interface by hand. The potentials have no explicit long-range electrostatics. PET-MAD's energies favour large dipoles more than r²SCAN's do, so it probably exaggerates differences between layers. The slab's free faces can set its gap. The melt's height is fixed by an assumed volume for each oxide, which the added thickness mostly repeats.", "note": "This is one small glass. Its step scatters from glass to glass by 0.6 to 1.2 V, depending on the layer, so only the mean of many is a prediction. A state's shares are of its weight inside VASP's PAW spheres, and another division would give other shares.", "zero_of_the_shifts": "The blank only adds HfO₂ to HfO₂, which should shift nothing, yet its vacuum step lies 0.21 ± 0.05 V from that of the stack with no layer, for an unknown cause. So the zero of these shifts is unsure by about that much, and those from the blank were mostly more negative than the measured ones. This layer's mean shift is negative from the blank and positive from the stack with no layer, so the calculation doesn't show which way it moves a threshold.", "threshold_shift_of_all_cells_V": {"mean": -0.205, "standard_error": 0.078, "cells": 126, "mean_from_the_stack_with_no_layer": 0.014}, "r2SCAN": {"vacuum_step_hafnia_less_silica_eV": -1.995, "slab_gap_eV": 3.43, "highest_filled_state_shares": {"O": 0.98, "Si": 0.01, "Hf": 0.0, "Yb": 0.01, "P": 0.0}, "lowest_empty_state_shares": {"O": 0.17, "Si": 0.0, "Hf": 0.83, "Yb": 0.0, "P": 0.0}, "threshold_shift_V": 1.075, "largest_force_left_eV_per_angstrom": 0.091, "dopants": {"P": {"effective_coordination_number": 3.98, "oxygen_bond_angstrom": 1.542, "share_of_its_oxygens_on_Si": 0.12, "share_of_its_oxygens_on_Hf": 0.62}, "Yb": {"effective_coordination_number": 4.58, "oxygen_bond_angstrom": 2.159, "share_of_its_oxygens_on_Si": 0.5, "share_of_its_oxygens_on_Hf": 0.25}}, "Si_O_Si_bridges": 43, "oxygens_on_one_Si": 10, "O_O_bonds": 0}, "structure_from_the_learned_potentials": {"cell_angstrom": [10.5, 10.5, 28.0], "elements": "O Si O Si O O O O O O Si O Si O O O O Si O Si O O O Si O O Si O O O O Si Si Si O O Si O Si O O O O O O O Si Si Si O Si O Si Si O Si O O O O Si O Si Si O O O O O O Si O O Hf O O Hf Hf Hf Hf O Hf O O Hf O Hf Hf Hf Hf O Hf O O O Hf O O Hf Hf O O O O O O O O O O O Hf Hf O O O O O Hf O Hf Hf O Hf Hf O O O Hf O O O O O O O Hf O O O O O O O O O O Yb P O O P Yb O O O", "tags": "011100111010010010100100011001100000111000110001110100000111101111111011211212222112122221111221122112222122121211212221211211122221121111121211111111111111", "positions_angstrom": [[3.092, 1.121, 7.609], [1.003, 1.202, 13.438], [5.229, 5.968, 10.056], [5.531, 1.109, 11.047], [2.183, 6.984, 5.818], [3.866, 6.94, 7.858], [1.871, 2.461, 9.373], [10.244, 6.686, 10.752], [1.741, 0.273, 12.292], [9.058, 6.115, 8.527], [2.647, 10.292, 11.023], [5.565, 9.463, 7.451], [1.804, 0.98, 8.574], [0.365, 4.539, 9.427], [3.583, 2.873, 5.795], [0.832, 9.074, 6.456], [8.835, 2.315, 10.586], [8.568, 6.41, 7.017], [1.745, 10.345, 9.677], [7.041, 9.083, 8.012], [3.903, 4.361, 8.092], [5.345, 6.904, 16.101], [1.005, 6.893, 8.129], [4.42, 4.039, 6.578], [9.868, 6.897, 6.127], [4.686, 8.22, 12.928], [6.183, 3.199, 13.046], [9.535, 0.22, 5.448], [8.294, 2.97, 8.077], [9.416, 4.482, 11.992], [4.005, 0.63, 10.7], [8.001, 0.454, 5.981], [0.483, 0.132, 6.183], [3.167, 1.306, 6.004], [6.786, 10.088, 5.243], [8.024, 4.979, 6.394], [2.671, 4.834, 12.715], [7.641, 6.406, 11.372], [6.447, 5.285, 10.955], [7.524, 7.674, 7.258], [7.779, 2.079, 5.802], [0.487, 0.898, 7.63], [6.989, 8.826, 9.581], [9.545, 6.703, 13.403], [7.997, 10.326, 7.51], [5.934, 3.531, 6.784], [3.774, 6.914, 6.214], [7.646, 2.709, 9.563], [1.768, 3.951, 9.991], [3.065, 8.721, 11.051], [7.532, 3.424, 6.726], [3.191, 6.236, 12.114], [3.947, 5.738, 8.965], [5.308, 9.598, 5.854], [4.627, 8.132, 5.502], [0.841, 7.464, 6.605], [4.285, 0.281, 5.436], [6.385, 1.677, 9.736], [5.268, 2.361, 12.048], [0.257, 0.605, 14.796], [9.115, 2.886, 12.084], [4.343, 5.45, 5.75], [0.008, 6.11, 9.214], [3.207, 7.825, 12.389], [7.071, 4.162, 10.021], [1.476, 5.147, 13.84], [2.012, 3.842, 11.6], [2.631, 5.362, 9.789], [7.755, 2.765, 12.967], [1.712, 0.873, 5.371], [9.241, 6.079, 11.906], [3.341, 7.116, 17.628], [3.71, 3.129, 20.75], [7.07, 10.069, 17.873], [9.036, 2.902, 17.288], [8.911, 8.375, 22.705], [8.479, 7.692, 15.099], [10.207, 3.124, 22.333], [2.296, 8.377, 21.232], [4.959, 3.125, 22.335], [6.431, 10.125, 20.943], [0.131, 1.513, 16.545], [6.507, 1.625, 16.711], [8.96, 6.624, 20.747], [10.443, 9.715, 18.896], [8.91, 1.377, 22.705], [10.207, 6.624, 22.333], [10.209, 10.124, 22.334], [7.544, 1.374, 21.229], [1.085, 7.05, 14.564], [2.022, 8.551, 19.171], [3.394, 3.279, 18.368], [3.634, 4.941, 16.453], [8.959, 10.123, 20.748], [3.662, 8.377, 22.708], [7.177, 3.004, 18.326], [10.239, 7.853, 18.391], [3.661, 4.881, 22.709], [2.295, 4.878, 21.233], [1.491, 6.558, 18.395], [3.112, 7.136, 15.183], [0.852, 4.875, 22.755], [3.661, 1.378, 22.708], [8.911, 4.876, 22.706], [1.182, 6.626, 20.944], [7.338, 8.974, 16.212], [8.961, 3.125, 20.747], [6.104, 8.374, 22.753], [1.323, 0.077, 17.703], [6.433, 3.124, 20.944], [1.045, 5.955, 16.452], [4.959, 10.124, 22.334], [2.347, 3.618, 15.203], [7.651, 8.446, 19.015], [6.103, 1.374, 22.756], [7.199, 8.244, 13.683], [1.182, 3.125, 20.946], [1.182, 10.127, 20.945], [7.546, 4.874, 21.229], [5.172, 0.405, 14.999], [2.294, 1.376, 21.233], [8.58, 6.597, 18.628], [10.238, 5.347, 18.563], [7.544, 8.375, 21.23], [3.27, 10.093, 18.6], [2.393, 4.887, 19.101], [7.313, 1.227, 19.145], [3.71, 10.126, 20.749], [4.958, 6.624, 22.333], [6.431, 6.624, 20.942], [3.711, 6.628, 20.749], [0.202, 3.36, 15.346], [9.257, 0.152, 17.64], [0.853, 8.375, 22.757], [6.346, 0.002, 11.838], [1.701, 2.839, 17.151], [9.968, 4.61, 16.703], [5.317, 3.52, 18.304], [8.558, 6.106, 16.507], [0.853, 1.374, 22.757], [10.273, 8.278, 15.397], [6.103, 4.874, 22.755], [5.058, 9.881, 17.861], [2.939, 1.438, 19.141], [7.593, 4.907, 19.055], [2.208, 2.031, 14.096], [1.905, 8.208, 13.255], [5.473, 8.76, 14.845], [3.906, 6.467, 16.343], [4.056, 2.292, 16.278], [6.068, 4.731, 12.446], [5.362, 1.765, 15.644], [6.485, 8.508, 11.588], [3.702, 4.152, 13.723], [5.862, 2.86, 14.635], [10.344, 2.054, 12.675]]}, "structure_after_r2SCAN": {"cell_angstrom": [10.5, 10.5, 28.0], "elements": "O Si O Si O O O O O O Si O Si O O O O Si O Si O O O Si O O Si O O O O Si Si Si O O Si O Si O O O O O O O Si Si Si O Si O Si Si O Si O O O O Si O Si Si O O O O O O Si O O Hf O O Hf Hf Hf Hf O Hf O O Hf O Hf Hf Hf Hf O Hf O O O Hf O O Hf Hf O O O O O O O O O O O Hf Hf O O O O O Hf O Hf Hf O Hf Hf O O O Hf O O O O O O O Hf O O O O O O O O O O Yb P O O P Yb O O O", "tags": "011100111010010010100100011001100000111000110001110100000111101111111011211212222112122221111221122112222122121211212221211211122221121111121211111111111111", "positions_angstrom": [[3.092, 1.121, 7.609], [1.005, 1.142, 13.342], [5.236, 5.959, 10.045], [5.522, 1.089, 10.977], [2.183, 6.984, 5.818], [3.866, 6.94, 7.858], [1.872, 2.439, 9.373], [10.277, 6.65, 10.737], [1.764, 0.209, 12.225], [9.058, 6.115, 8.527], [2.667, 10.24, 10.952], [5.565, 9.463, 7.451], [1.804, 0.98, 8.574], [0.362, 4.516, 9.376], [3.583, 2.873, 5.795], [0.832, 9.074, 6.456], [8.793, 2.254, 10.562], [8.568, 6.41, 7.017], [1.744, 10.3, 9.629], [7.041, 9.083, 8.012], [3.903, 4.361, 8.092], [5.324, 6.844, 16.004], [1.005, 6.893, 8.129], [4.42, 4.039, 6.578], [9.868, 6.897, 6.127], [4.68, 8.215, 12.888], [6.195, 3.175, 12.991], [9.535, 0.22, 5.448], [8.294, 2.97, 8.077], [9.412, 4.439, 11.947], [4.001, 0.609, 10.636], [8.001, 0.454, 5.981], [0.483, 0.132, 6.183], [3.167, 1.306, 6.004], [6.786, 10.088, 5.243], [8.024, 4.979, 6.394], [2.686, 4.815, 12.64], [7.662, 6.375, 11.321], [6.457, 5.263, 10.927], [7.524, 7.674, 7.258], [7.779, 2.079, 5.802], [0.487, 0.898, 7.63], [7.012, 8.822, 9.573], [9.546, 6.66, 13.348], [7.997, 10.326, 7.51], [5.934, 3.531, 6.784], [3.774, 6.914, 6.214], [7.623, 2.67, 9.53], [1.762, 3.939, 9.95], [3.119, 8.674, 10.965], [7.532, 3.424, 6.726], [3.25, 6.204, 12.059], [3.947, 5.738, 8.965], [5.308, 9.598, 5.854], [4.627, 8.132, 5.502], [0.841, 7.464, 6.605], [4.285, 0.281, 5.436], [6.361, 1.639, 9.657], [5.291, 2.364, 11.96], [0.207, 0.557, 14.674], [9.115, 2.842, 12.038], [4.343, 5.45, 5.75], [0.016, 6.095, 9.19], [3.225, 7.794, 12.317], [7.049, 4.12, 10.006], [1.475, 5.129, 13.743], [2.015, 3.819, 11.55], [2.616, 5.362, 9.764], [7.77, 2.732, 12.956], [1.712, 0.873, 5.371], [9.247, 6.034, 11.852], [3.299, 7.068, 17.492], [3.69, 3.109, 20.539], [7.046, 10.055, 17.727], [8.997, 2.891, 17.123], [8.89, 8.356, 22.494], [8.499, 7.68, 14.971], [10.187, 3.104, 22.122], [2.276, 8.357, 21.021], [4.939, 3.105, 22.123], [6.411, 10.105, 20.731], [0.096, 1.496, 16.389], [6.478, 1.562, 16.592], [8.939, 6.604, 20.536], [10.433, 9.703, 18.7], [8.89, 1.358, 22.493], [10.187, 6.604, 22.121], [10.188, 10.104, 22.122], [7.524, 1.355, 21.018], [1.072, 7.022, 14.451], [1.994, 8.55, 18.976], [3.382, 3.264, 18.187], [3.605, 4.895, 16.332], [8.939, 10.104, 20.536], [3.641, 8.358, 22.497], [7.158, 2.993, 18.166], [10.212, 7.839, 18.234], [3.641, 4.862, 22.498], [2.275, 4.858, 21.022], [1.45, 6.535, 18.239], [3.096, 7.089, 15.064], [0.831, 4.855, 22.544], [3.641, 1.358, 22.496], [8.891, 4.856, 22.494], [1.162, 6.607, 20.733], [7.342, 8.951, 16.097], [8.941, 3.105, 20.535], [6.084, 8.354, 22.542], [1.302, 0.074, 17.518], [6.412, 3.104, 20.733], [1.025, 5.928, 16.311], [4.938, 10.104, 22.123], [2.322, 3.583, 15.078], [7.619, 8.42, 18.843], [6.083, 1.355, 22.544], [7.194, 8.227, 13.598], [1.162, 3.105, 20.734], [1.162, 10.107, 20.734], [7.525, 4.855, 21.018], [5.13, 0.374, 14.876], [2.274, 1.356, 21.022], [8.552, 6.584, 18.432], [10.208, 5.333, 18.4], [7.524, 8.356, 21.018], [3.243, 10.082, 18.399], [2.358, 4.862, 18.919], [7.31, 1.215, 18.97], [3.69, 10.106, 20.538], [4.938, 6.604, 22.122], [6.411, 6.604, 20.731], [3.69, 6.608, 20.538], [0.188, 3.33, 15.199], [9.238, 0.142, 17.475], [0.833, 8.355, 22.546], [6.324, -0.013, 11.789], [1.648, 2.849, 17.019], [9.957, 4.576, 16.555], [5.304, 3.496, 18.142], [8.562, 6.091, 16.354], [0.833, 1.354, 22.546], [10.285, 8.269, 15.283], [6.083, 4.854, 22.544], [5.031, 9.84, 17.668], [2.93, 1.417, 18.95], [7.579, 4.894, 18.869], [2.198, 1.957, 14.049], [1.89, 8.161, 13.139], [5.473, 8.728, 14.792], [3.881, 6.418, 16.22], [4.026, 2.234, 16.188], [6.103, 4.72, 12.431], [5.326, 1.716, 15.54], [6.476, 8.495, 11.543], [3.693, 4.095, 13.645], [5.831, 2.825, 14.564], [10.369, 2.015, 12.574]]}, "run_times": ["melt and quench of 2 cells with the learned potential PET-MAD, 64 runs (156 atoms): 1,892 to 5,159 s each on 4 vCPUs (AMD EPYC, Intel Xeon).", "r²SCAN relaxation in VASP, 128 runs (156 atoms): 728 to 9,802 s each on 16 vCPUs (AMD EPYC, Intel Xeon).", "HSE06 single point in VASP, 4 runs (156 atoms): 1,035 to 1,265 s each on 16 vCPUs (AMD EPYC, Intel Xeon)."]}